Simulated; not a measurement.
{"material": "ReSi on CdTe(001)", "family": "metallic compounds on III–V and II–VI semiconductors", "design": {"semiconductor": "CdTe", "face": "(001)", "contact": "ReSi"}, "name": "ReSi on CdTe(001)", "semiconductor": "CdTe", "semiconductor_face": "(001)", "contact": "ReSi", "contact_structure": "relaxed from COD 4124670", "contact_space_group": "P2_13", "spin": "none, so any magnetic order is left out", "terminating_element": null, "segregated_element": null, "method": "Periodic cells of alternating semiconductor and contact, each with two interfaces and its own orientation of the contact, which takes the strain. The learned potential PET-MAD chose each cell's endings and arrangement. Our DFT code then relaxed all but the semiconductor's middle in r²SCAN (PAW, 480 eV). A barrier joins r²SCAN's Fermi level to the bulk's HSE06 band edges through the electrostatic potential in that middle, with spin–orbit coupling in the valence edge. It and the interface energy are means of the cell's two interfaces. The interface energy is against the bulk semiconductor and the strained contact, whose strain energy is the learned potential's, at the chemical potentials given, which are in the middle of any range that is left free, and against the pure element for any added atoms. That with no reservoir has each cell at the potentials that favour it least, of those that the two crystals allow. A relaxation has settled once its forces are under 0.12 eV/Å and the next step promises under 0.03 eV, or once they are under 0.35 eV/Å and two steps have gained under 0.03 eV.", "check_against_measurements": {"summary": "This method failed its comparison with measurements on such contacts. Against 47 published barriers of cleanly laid contacts on III–V crystals, nearly all pure metals and two on an antimony-covered face, it was 0.30 eV off (root mean square), and 0.19 eV too low on average. The difference between two contacts on one crystal was 0.22 eV off, which is worse than the 0.17 eV of predicting none, though the difference between two semiconductors under one metal did beat that. These compounds, the ordered alloys and interface energies are unchecked. So these values are this method's, and aren't known to be a real contact's.", "properties": {}}, "notes": ["with one cell, the barrier is that of the arrangement found, and another search could give a different one", "every interface is clean and at 0 K; the search lets the outer 3 to 4 Å of each crystal mix, which for a reactive metal can take up most or all of the contact, as that may be only 11 Å thick", "the search is short and can miss the lowest arrangement, and the barriers have no image lowering or band bending", "the k-mesh is shifted to leave out the zone's centre, so states at a band's very edge aren't sampled; a negative barrier means that the Fermi level lies in the band, and its size is rough", "VASP supplied the band edges' small steps from the k-mesh to the true extrema, and the spin–orbit shift", "the comparison with measurements above has no II–VI crystal; in a separate one, electron barriers on ZnS, ZnTe and CdTe were nearly 0.4 eV too low"], "caution": "Some of these results are doubtful; see the notes after them.", "electron_barrier_eV": 0.53, "hole_barrier_eV": 0.71, "hse06_band_gap_eV": 1.24, "interface_energy_J_per_m2": 1.61, "interface_energy_with_no_reservoir_J_per_m2": 1.83, "values_are": "means over the cells", "cells_without_a_result": 0, "barrier_standard_error_eV": 0.14, "barrier_standard_error_is": "from the 0.14 eV by which such a contact's cells usually scatter", "chemical_potentials_against_the_elements_eV": {"Cd": -0.57, "Te": -0.57, "Re": -0.29, "Si": -0.29}, "cells": [{"contact_face": "(100)", "contact_strains_percent": [-2.7, -2.7], "area_angstrom2": 43.0, "formula": "Cd14Re26Si26Te16", "electron_barrier_eV": 0.53, "hole_barrier_eV": 0.71, "interface_energy_J_per_m2": 1.61, "rough_electron_barriers_at_the_semiconductors_upper_and_lower_faces_from_the_field_in_its_middle_eV": [0.44, 0.62], "k_mesh": [4, 4, 1], "largest_force_eV_per_angstrom": 0.111, "relaxation_settled": true, "thickest_mixed_layer_angstrom": 0.0, "contact_atoms": 52, "contact_atoms_over_3.6_angstrom_from_the_semiconductors": 38, "structure_from_the_learned_potential": {"lattice_angstrom": [[4.639, 4.639, 0.0], [-4.639, 4.639, 0.0], [0.472, 0.397, 40.217]], "species": ["Si", "Si", "Re", "Re", "Re", "Re", "Si", "Si", "Si", "Si", "Re", "Re", "Te", "Te", "Cd", "Cd", "Te", "Te", "Cd", "Cd", "Te", "Te", "Cd", "Cd", "Te", "Te", "Cd", "Cd", "Te", "Te", "Cd", "Cd", "Te", "Te", "Cd", "Cd", "Te", "Te", "Cd", "Cd", "Te", "Te", "Re", "Re", "Si", "Si", "Re", "Re", "Si", "Si", "Si", "Si", "Re", "Re", "Re", "Re", "Si", "Si", "Si", "Si", "Re", "Re", "Re", "Re", "Si", "Si", "Si", "Si", "Re", "Re", "Re", "Re", "Si", "Si", "Si", "Si", "Re", "Re", "Re", "Re", "Si", "Si"], "cartesian_positions_angstrom": [[1.073, 4.115, -15.343], [-3.566, 4.115, -15.343], [3.534, 5.114, -15.227], [-1.105, 5.114, -15.227], [-2.245, 2.759, -13.93], [2.394, 2.759, -13.93], [0.148, 1.735, -13.494], [0.148, 6.374, -13.494], [2.363, 5.122, -12.958], [-2.276, 5.122, -12.958], [-0.003, 4.073, -12.596], [-0.003, 8.712, -12.596], [2.331, 2.936, -11.246], [-2.308, 2.936, -11.246], [-0.001, 5.083, -10.043], [-0.001, 0.443, -10.043], [0.006, 7.178, -8.189], [0.006, 2.539, -8.189], [-2.314, 2.302, -6.564], [2.324, 2.302, -6.564], [-2.32, 4.639, -4.92], [2.32, 4.639, -4.92], [4.639, 4.639, -3.28], [0.0, 4.639, -3.28], [0.0, 2.32, -1.64], [0.0, 6.959, -1.64], [2.32, 6.959, 0.0], [2.32, 2.32, 0.0], [-2.32, 4.639, 1.64], [2.32, 4.639, 1.64], [4.639, 4.639, 3.28], [0.0, 4.639, 3.28], [0.0, 2.32, 4.92], [0.0, 6.959, 4.92], [2.334, 6.956, 6.555], [2.334, 2.317, 6.555], [-2.515, 4.635, 8.193], [2.124, 4.636, 8.192], [4.267, 4.647, 9.966], [-0.372, 4.647, 9.966], [1.379, 2.328, 11.255], [1.38, 6.967, 11.255], [-4.066, 4.564, 12.594], [0.573, 4.564, 12.594], [-1.689, 5.159, 12.628], [2.95, 5.158, 12.628], [1.663, 6.786, 13.944], [1.663, 2.147, 13.944], [-0.761, 7.744, 13.983], [-0.761, 3.105, 13.983], [1.547, 4.497, 14.929], [-3.092, 4.497, 14.929], [-0.665, 0.862, 15.091], [-0.665, 5.501, 15.091], [2.929, 3.17, 16.372], [-1.71, 3.17, 16.372], [0.705, 2.201, 16.53], [0.705, 6.84, 16.53], [-1.63, 5.432, 17.41], [3.009, 5.432, 17.41], [0.596, 4.452, 17.559], [-4.043, 4.452, 17.559], [1.693, 2.137, 18.871], [1.693, 6.776, 18.871], [-0.734, 3.121, 19.023], [-0.734, 7.76, 19.023], [1.589, 4.508, 19.888], [-3.05, 4.508, 19.888], [-0.628, 0.856, 20.04], [-0.628, 5.495, 20.04], [2.923, 3.178, 21.355], [-1.716, 3.178, 21.355], [0.706, 2.184, 21.505], [0.706, 6.823, 21.504], [-1.613, 5.44, 22.387], [3.026, 5.44, 22.387], [0.605, 4.452, 22.51], [-4.034, 4.452, 22.51], [1.69, 2.138, 23.83], [1.69, 6.778, 23.83], [-0.711, 3.126, 24.013], [-0.711, 7.766, 24.013]]}, "structure_relaxed_in_r2scan": {"lattice_angstrom": [[4.639, 4.639, 0.0], [-4.639, 4.639, 0.0], [0.53, 0.434, 40.249]], "species": ["Si", "Si", "Re", "Re", "Re", "Re", "Si", "Si", "Si", "Si", "Re", "Re", "Te", "Te", "Cd", "Cd", "Te", "Te", "Cd", "Cd", "Te", "Te", "Cd", "Cd", "Te", "Te", "Cd", "Cd", "Te", "Te", "Cd", "Cd", "Te", "Te", "Cd", "Cd", "Te", "Te", "Cd", "Cd", "Te", "Te", "Re", "Re", "Si", "Si", "Re", "Re", "Si", "Si", "Si", "Si", "Re", "Re", "Re", "Re", "Si", "Si", "Si", "Si", "Re", "Re", "Re", "Re", "Si", "Si", "Si", "Si", "Re", "Re", "Re", "Re", "Si", "Si", "Si", "Si", "Re", "Re", "Re", "Re", "Si", "Si"], "cartesian_positions_angstrom": [[0.959, 4.08, -15.369], [-3.68, 4.08, -15.369], [3.44, 5.118, -15.232], [-1.199, 5.118, -15.232], [-2.268, 2.784, -13.998], [2.371, 2.784, -13.998], [0.144, 1.714, -13.582], [0.144, 6.353, -13.582], [2.378, 5.122, -12.951], [-2.261, 5.122, -12.951], [0.019, 4.048, -12.625], [0.019, 8.687, -12.625], [2.383, 2.865, -11.301], [-2.256, 2.865, -11.301], [0.038, 5.09, -10.063], [0.038, 0.451, -10.063], [0.022, 7.189, -8.185], [0.022, 2.55, -8.185], [-2.298, 2.303, -6.553], [2.341, 2.303, -6.553], [-2.32, 4.639, -4.92], [2.32, 4.639, -4.92], [4.639, 4.639, -3.28], [0.0, 4.639, -3.28], [0.0, 2.32, -1.64], [0.0, 6.959, -1.64], [2.32, 6.959, 0.0], [2.32, 2.32, 0.0], [-2.32, 4.639, 1.64], [2.32, 4.639, 1.64], [4.639, 4.639, 3.28], [0.0, 4.639, 3.28], [0.0, 2.32, 4.92], [0.0, 6.959, 4.92], [2.334, 6.942, 6.543], [2.334, 2.302, 6.543], [-2.533, 4.62, 8.173], [2.106, 4.62, 8.173], [4.25, 4.61, 9.965], [-0.389, 4.61, 9.965], [1.431, 2.301, 11.28], [1.431, 6.94, 11.28], [-4.069, 4.501, 12.595], [0.57, 4.501, 12.595], [-1.697, 5.098, 12.698], [2.942, 5.098, 12.698], [1.675, 6.764, 13.968], [1.675, 2.125, 13.968], [-0.732, 7.757, 14.076], [-0.732, 3.118, 14.076], [1.546, 4.467, 14.964], [-3.094, 4.467, 14.964], [-0.64, 0.883, 15.125], [-0.64, 5.522, 15.125], [2.96, 3.204, 16.425], [-1.68, 3.204, 16.425], [0.742, 2.206, 16.576], [0.742, 6.845, 16.576], [-1.612, 5.467, 17.466], [3.028, 5.467, 17.466], [0.619, 4.463, 17.594], [-4.02, 4.463, 17.594], [1.659, 2.148, 18.916], [1.659, 6.787, 18.916], [-0.767, 3.171, 19.036], [-0.767, 7.81, 19.036], [1.554, 4.521, 19.931], [-3.085, 4.521, 19.931], [-0.663, 0.908, 20.051], [-0.663, 5.547, 20.051], [2.943, 3.225, 21.373], [-1.696, 3.225, 21.373], [0.723, 2.203, 21.495], [0.723, 6.842, 21.495], [-1.582, 5.48, 22.395], [3.057, 5.48, 22.395], [0.633, 4.467, 22.521], [-4.006, 4.467, 22.521], [1.672, 2.13, 23.825], [1.672, 6.769, 23.825], [-0.738, 3.137, 23.936], [-0.738, 7.776, 23.936]]}}], "notes_on_the_results": {"notes": ["in cell 1 the two interfaces together are rich in the semiconductor's anions, as the search could choose among a face's endings and add atoms; a real contact with fewer to draw on could have another barrier", "the search could add or remove atoms at the chemical potentials given, as if from a reservoir, and the interface energy includes what that gained; had the two crystals been their only source, with pure elements left over, the same cells would give 1.83 J/m², or less if those elements reacted in turn", "the calculated gap is 0.2 to 0.4 eV narrower than the measured one"]}, "run_times": ["structure search with the learned potential PET-MAD (82 atoms): 304 s on 16 vCPUs (Intel Xeon).", "r²SCAN relaxation in our DFT code (82 atoms): 98 s on 16 vCPUs (AMD EPYC).", "r²SCAN single point in our DFT code (82 atoms): 311 s on 16 vCPUs (AMD EPYC)."]}